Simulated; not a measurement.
{"formula": "Y6Mg5Sn", "space_group": "Cmmm", "property": "plasma frequency and Fermi velocity", "method": {"name": "r²SCAN", "program": "The DFT code and BoltzTraP2 26.3.1", "known_error": "In our tests on 28 metals, its plasma frequencies missed the measured ones by 13% in the median and were mostly too high, most of all in the magnets Fe and FeSn, at 1.7 and 2.6 times the measured."}, "notes": ["BoltzTraP2 interpolated the bands from 1881 irreducible k-points. The sums over the Fermi surface are at 300 K, without spin–orbit coupling. The plasma frequency is Drude's, unscreened. All electrons are taken to have one mean free path λ, which isn't calculated. Correlations that make electrons heavier are left out."], "values": {"plasma_frequency_eV": 2.66, "rms_fermi_velocity_1e5_m_per_s": 2.86, "resistivity_times_mean_free_path_1e-16_ohm_m2": 21.3, "lowest_plasma_frequency_eV": 2.3, "highest_plasma_frequency_eV": 3.08, "resistivity_times_mean_free_path_along_best_axis_1e-16_ohm_m2": 16.8, "resistivity_times_mean_free_path_along_worst_axis_1e-16_ohm_m2": 26.8}, "structure": {"cell": {"a": 5.368, "b": 16.14, "c": 7.534}, "sites": [["Y", "4k", 0, 0, 0.2525], ["Y", "8n", 0, 0.3339, 0.2493], ["Mg", "2b", 0.5, 0, 0], ["Mg", "4i", 0, 0.166, 0], ["Mg", "4j", 0, 0.173, 0.5], ["Sn", "2c", 0.5, 0, 0.5]], "relaxed_in": "r²SCAN", "starting_structure": "a calculated one from the Alexandria database"}, "ground_state": {"method": "r²SCAN", "program": "dft", "energy_above_hull_meV_per_atom": 25, "magnetic_order": "none"}, "notes_on_the_results": {"notes": ["The plasma frequency is 3.08 eV along a, 2.56 along c and 2.30 along b, with a root mean square of 2.66. On their own k-mesh, these sums have 0.91 states per eV and atom at the Fermi level.", "The resistivity times λ is 16.8 × 10⁻¹⁶ Ω m² along a, 22.7 along c and 26.8 along b, with a harmonic mean of 21.3."]}, "run_times": {"this_property": ["r²SCAN single point with band energies, 9 runs (12 atoms, 144 k-points): from 9 s (bands at 50 k-points) to 80 s (bands at 1,881 k-points) on 16 vCPUs (AMD EPYC), summing to 4.2 min.", "BoltzTraP2, band interpolation and Boltzmann transport, 5 runs (12 atoms): from 3 s (7 bands, 50 irreducible k-points) to 18 s (8 bands, 1,881 irreducible k-points) on 4 vCPUs (Intel Xeon), summing to 32 s.", "Together these used 69 vCPU-minutes."]}}